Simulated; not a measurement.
{"formula": "Sr4PtAg3", "space_group": "Pmm2", "property": "relaxed structure and formation energy", "method": {"name": "r²SCAN", "program": "our DFT code", "known_error": "On alloys and other crystals with few anions or none in our tests, it missed measured formation enthalpies by 0.05 eV per atom and volumes by 1.5% on average. Its competing phases and elements may have used any of our builds. Put on one zero, their energies agreed within 0.13 meV per atom in nine of ten, but about one magnetic run in fifty ended in another state."}, "notes": ["A learned potential took the relaxation's first steps, and DFT finished it. No distortion of lower symmetry was looked for, except any that an order of spins or orbitals brings, so the crystal may be unstable against one.", "The values with spin–orbit coupling rest on a further run, with no atom moved. All the others leave it out. In our tests on six compounds, our DFT code and VASP differed by 0.01 eV per atom on average in the coupling's effect on the formation energy.", "The hull is built from a list of measured and predicted phases of these elements, in the same method. Most of those were relaxed by a learned potential and then loosely by DFT, which in a few left the potential's cell as it was.", "In our tests the cohesive energies of 22 transition metals missed by 0.4 eV per atom on average, and a compound carries its elements' errors in proportion.", "The states at the Fermi level are averaged over about 0.1 eV.", "A label such as Sr1 counts that element's sites, in the structure's order.", "The formation energy is relative to fcc Sr (ferromagnetic in r²SCAN, unlike the real metal; the moments lower that metal by about 8 meV per Sr atom), fcc Pt and fcc Ag.", "Our list of phases has no other structure of this formula, so none was compared."], "values": {"formation_energy_eV_per_atom": -0.446, "energy_above_hull_meV_per_atom": 9, "cohesive_energy_eV_per_atom": 3.13, "band_gap_eV": 0.0, "states_at_fermi_level_per_eV_per_atom": 0.49, "unenhanced_sommerfeld_coefficient_mJ_per_K2_per_mol_of_atoms": 1.17, "density_g_per_cm3": 5.99, "volume_Å3_per_atom": 30.1, "magnetic_order": "none", "formation_energy_with_spin_orbit_eV_per_atom": -0.43, "band_gap_with_spin_orbit_eV": 0.0, "states_at_fermi_level_with_spin_orbit_per_eV_per_atom": 0.5, "dimensions_of_bonding": 3, "is_polar": true, "nearest_neighbours_Å": {"Ag–Ag": 2.85, "Pt–Ag": 2.87, "Sr–Pt": 3.17, "Sr–Ag": 3.23}, "neighbours": {"Sr1": "1 Pt at 3.17 Å, 6 Ag (4 at 3.36 and 2 at 3.39 Å) and 4 Sr at 4.03 Å", "Sr2": "7 Ag (2 at 3.32, 4 at 3.33 and 1 at 3.42 Å) and 6 Sr (2 at 4.21 and 4 at 4.22 Å)", "Sr3": "2 Pt at 3.19 Å, 5 Ag (4 at 3.28 and 1 at 3.63 Å) and 6 Sr (2 at 3.86 and 4 at 4.22 Å)", "Sr4": "3 Ag (2 at 3.23 and 1 at 3.43 Å), 4 Pt at 3.29 Å and 6 Sr (2 at 3.86 and 4 at 4.03 Å)", "Pt": "2 Ag at 2.87 Å (110° apart) and 7 Sr (1 at 3.17, 2 at 3.19 and 4 at 3.29 Å)", "Ag1": "2 Pt at 2.87 Å (110° apart) and 7 Sr (2 at 3.23, 4 at 3.28 and 1 at 3.42 Å)", "Ag2 and Ag3": "2 Ag at 2.85 Å (111° apart) and 7 Sr at 3.32 to 3.63 Å"}, "lowest_mixture_of_other_formulas": [{"formula": "SrAg", "space_group": "Pnma", "share_of_atoms": 0.5, "formation_energy_eV_per_atom": -0.289, "structure_is_from": "the Materials Project"}, {"formula": "Sr2PtAg", "space_group": "P2_1/m", "share_of_atoms": 0.5, "formation_energy_eV_per_atom": -0.621, "structure_is_from": "OQMD"}], "energy_above_that_mixture_meV_per_atom": 9}, "structure": {"cell": {"a": 4.368, "b": 4.704, "c": 11.719}, "sites": [["Sr", "1a", 0, 0, 0], ["Sr", "1b", 0, 0.5, 0.2981], ["Sr", "1c", 0.5, 0, 0.5313], ["Sr", "1d", 0.5, 0.5, 0.7925], ["Pt", "1a", 0, 0, 0.7296], ["Ag", "1b", 0, 0.5, 0.5896], ["Ag", "1c", 0.5, 0, 0.2216], ["Ag", "1d", 0.5, 0.5, 0.0848]], "relaxed_in": "r²SCAN", "before_relaxation": {"source": "a calculated one from the Alexandria database", "space_group": "Pmm2", "cell": {"a": 4.382, "b": 4.747, "c": 11.775}, "sites": [["Sr", "1a", 0, 0, 0], ["Sr", "1b", 0, 0.5, 0.2967], ["Sr", "1c", 0.5, 0, 0.5304], ["Sr", "1d", 0.5, 0.5, 0.7918], ["Pt", "1a", 0, 0, 0.7302], ["Ag", "1b", 0, 0.5, 0.5867], ["Ag", "1c", 0.5, 0, 0.2243], ["Ag", "1d", 0.5, 0.5, 0.082]]}}, "notes_on_the_results": {"notes": ["The relaxed crystal is itself among the listed phases, one from Alexandria.", "No lower state came from starting with parallel or opposed spins."]}, "run_times": {"relaxation_and_ground_state": ["The learned potential PET-MAD, first guess at the structure, which DFT may not use (8 atoms): 10 s on 4 vCPUs (AMD EPYC).", "Our DFT code, r²SCAN single point, 13 runs (8 atoms): from 12 s (128 k-points, light settings) to 28 s (128 k-points, spin-polarised, light settings) on 4 vCPUs, summing to 5.3 min.", "Our DFT code, r²SCAN relaxation (8 atoms, 168 k-points, 4 steps): 14 s on 16 vCPUs (AMD EPYC).", "Our DFT code, r²SCAN single point with band energies (8 atoms, 196 k-points, bands at 158 k-points): 15 s on 16 vCPUs (AMD EPYC).", "Our DFT code, r²SCAN single point with density of states (8 atoms, 108 k-points, 864-point k-mesh for the density of states): 23 s on 16 vCPUs (AMD EPYC).", "Our DFT code, r²SCAN+SOC single point with density of states (8 atoms, 108 k-points, 864-point k-mesh for the density of states): 54 s on 16 vCPUs (AMD EPYC).", "Together these used 50 vCPU-minutes."]}}